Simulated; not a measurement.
{"formula": "Mg6RhBi2", "space_group": "P-62m", "property": "orbital make-up of the electronic states", "method": {"name": "r²SCAN, with Löwdin's projections of the states", "program": "our DFT code", "known_error": "In our tests on 61 crystals, our DFT code and VASP agreed within 0.05 eV on a centre and 1 point on a share nine times in ten, but another choice of orbitals often changes a share by 10 to 60% of itself, and typically moves a centre by 0.1 eV, or by 0.3 for an early metal's d and 0.7 for a metal's p."}, "notes": ["Our DFT code projects the states on free atoms' orbitals, made orthogonal by Löwdin's method, and our own script averages over energy, so counts and shares are approximate.", "A shell's centre is the mean energy of the middle 80% of its filled states, over all its element's atoms, and its marks are the means around their 10% and 90% points. Its count includes its share of the bonds, so a formally empty shell has one too.", "Energies are from the Fermi level, and states are counted down to −12 eV, or −17 for Bi 6s and Bi 6p. A shell may have gaps between its marks, so its centre is a mean and needn't be a level. Weight in a distant band can pull a mark far out, and the centre too.", "Densities of states are of both spins, and are converged to about 5%, except beside narrow peaks and in dips. Those at the Fermi level are averaged over about 0.1 eV, so beside a steep edge they take in its tail.", "These states are calculated without spin–orbit coupling, which would split Bi 6p."], "caution": "Some of these results are doubtful; see the notes after them.", "values": {"filled_shells": {"Rh 4d": {"electrons_per_atom": 9.1, "centre_eV": -1.97, "lower_mark_eV": -2.9, "upper_mark_eV": -1.2}, "Bi 6s": {"electrons_per_atom": 1.9, "centre_eV": -11.14, "lower_mark_eV": -11.6, "upper_mark_eV": -7.5}, "Bi 6p": {"electrons_per_atom": 4.7, "centre_eV": -2.62, "lower_mark_eV": -4.7, "upper_mark_eV": -0.7}}, "states_at_the_fermi_level_per_eV_per_atom": 0.41, "mean_states_per_eV_per_atom_in_ranges_from_the_fermi_level": {"−1.5 to 0 eV": 0.48, "−0.3 to 0 eV": 0.39, "0 to 0.3 eV": 0.44, "0 to 1.5 eV": 0.24}, "shares_at_the_fermi_level_percent": {"Bi 6p": 38, "Rh 4d": 6, "Bi 6s": 1, "the rest": 56}, "states_at_the_fermi_level_per_eV_per_atom_of_its_element": {"Rh 4d": 0.21, "Bi 6s": 0.012, "Bi 6p": 0.71}}, "structure": {"cell": {"a": 7.509, "c": 4.21}, "sites": [["Mg", "3f", 0.3612, 0, 0], ["Mg", "3g", 0.7706, 0, 0.5], ["Rh", "1a", 0, 0, 0], ["Bi", "2d", "1/3", "2/3", 0.5]], "relaxed_in": "r²SCAN", "starting_structure": "a calculated one from the Alexandria database"}, "ground_state": {"method": "r²SCAN", "program": "our DFT code", "energy_above_hull_meV_per_atom": 42, "magnetic_order": "none"}, "notes_on_the_results": {"notes": ["Within 1.5 eV of the Fermi level the density of states, per eV and atom and averaged over about 0.1 eV, is highest (0.90) at the lower end of that range. Within 1.5 eV of the Fermi level it is lowest (0.089) at +0.95 eV.", "The rest of the states lies in shells that aren't named, such as most elements' outer s, or in no orbital, as between the atoms. At the Fermi level it is so large that the named shells are a poor description. Most metals' empty p shells aren't projected on, so their neighbours' counts and shares take in part of that weight.", "The remaining notes are on the crystal's structure and ground state.", "Another structure of this formula, one from Alexandria in space group P-62m too, with much the same sites, lies 13 meV per atom below the crystal."]}, "run_times": {"this_property": ["Our DFT code, r²SCAN single point with density of states (9 atoms, 324 k-points, 1,600-point k-mesh for the density of states): 21 s on 16 vCPUs (AMD EPYC)."]}}